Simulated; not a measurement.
{"step": "C2H2* → 2 CH*", "covered_by": "Si*, 17 in the cell, or 16.5 a nm²", "face": "Ir(111)", "about": "Part of a network of reactions for the thermal atomic layer deposition of Ir on itself. The slab was cut from the crystal at rev-vdW-DF2's lattice (a = 3.859 Å), and is 11.1 Å thick, with its lowest 67% of atoms held. In rev-vdW-DF2's tests of this slab with Cl, CO and an adatom, a finer k-mesh than the energies' moved an energy of adsorption by up to 0.02 eV (1.0%), a wider cell (where the site was the same) by 0.05 eV (2.3%), and more held layers by 0.06 eV (2.9%), where the percentages are of those energies' mean size.", "method": "Plane-wave PAW DFT in our DFT code. rev-vdW-DF2 made the structures and vibrations, from starts that learned potentials proposed, and r²SCAN+rVV10, optB88-vdW and RPBE are single points on those structures. optB88-vdW is close kin to rev-vdW-DF2, so their agreement shows little. RPBE has no dispersion, so it binds large fragments too weakly, to the slab and to each other. A star marks what is adsorbed. Energies are electronic, with no zero-point energy unless they say so. PET-MAD ran with D3 dispersion. The slab is Ir96, with its lowest 64 atoms held, in a cell of 1.03 nm² by 27.5 Å, with a dipole correction. Its k-mesh is 2×2 shifted for structures and 3×3 shifted for energies, which are extrapolated from a Gaussian smearing of 0.2 eV. Each energy had a search for lower electronic states. rev-vdW-DF2's also tested for a magnet, and the other methods have spin only where it found one. In a bond or a structure the slab's atoms are marked (s) and the layer's (l), and z is from the slab's highest atom under the layer alone. Atoms count as bonded within 1.22 times the sum of their covalent radii plus 0.1 Å, and hollows of different stacking aren't told apart. Wavenumbers are with the slab held still, so by the reduced mass the stretch of a bond to one of its atoms is too low, by up to about half where that atom is much the lighter. The layer is held still too, so the stretch of a heavy atom's bond to one of its light atoms can be several times too low. The layer serves as the surface. Its atoms stay near their places in the lowest arrangement found in which all touch the slab, and none of the slab's moves by over about 1.8 Å. Each energy is taken against that layer alone. Whatever the equation names is added to the whole layer. Whether such a layer would form, or last at a process's temperature, isn't tested here. Each reactant and product is at its lowest found, in a cell of its own with the whole layer.", "the_layer_alone_in_rev-vdW-DF2": {"copies_by_their_bonds": {"Si to 3 Ir": 10, "Si to 2 Ir": 3, "Si to 1 Ir": 2, "no bond to the slab": 1, "Si to 4 Ir": 1}, "contacts_of_bonding_length_between_copies": {"Si–Si": 34}}, "search": "The learned potential PET-MAD began 18 scans and 40 guesses with the bonds half made, and refined the lowest. DFT tried 3 of its lowest paths, and a lower one may exist. Moves between sites are taken to be faster than the step.", "known_errors": ["Against 15 barriers of small molecules on Ru, Rh, Ir and NiAl, derived from measurements (three are those of functionals that match molecular beams, one of them RPBE), the mean absolute error was 0.41 eV (46% of the mean size) in rev-vdW-DF2, 0.50 (55%) in r²SCAN+rVV10, 0.35 (39%) in optB88-vdW and 0.16 (18%) in RPBE. On average rev-vdW-DF2 put the 7 from the gas 0.56 eV (77%) too low, the 5 splittings on the surface 0.29 eV (31%) too low and the 3 recombinations 0.28 eV (22%) too high. In rev-vdW-DF2, 29 differences between them of over 0.2 eV (0.87 on average) were 58% off, and 86% had the right sign. So rev-vdW-DF2 missed our pass mark (0.2 eV and 25%, with differences under 50% off and 85% right in sign). RPBE met it. Trends between faces are barely tested. No measured case had a halogen, a precursor or a large ligand, or was on Mo or a silicide.", "That check is of clean faces. Among spectators only two values were checked, water's binding among O on Ru and CO's barrier to burning among O on Rh (with 0.44 of a layer, against the measured 0.5), and the mean absolute error was 0.18 eV (20% of the mean size) in rev-vdW-DF2, 0.33 (37%) in r²SCAN+rVV10, 0.18 (21%) in optB88-vdW and 0.27 (30%) in RPBE. These are too few for a pass.", "A lower arrangement may exist. A fragment that is no step's reactant has seldom had such a start.", "Of 161 random states and tops on covered faces, a search twice as long from another seed found one lower by over 0.1 eV for 29 (18%), by 1.12 eV at most, and only a higher one for 25. It found one for 1 of the 2 that had none.", "In 14 random cases with no spin in the narrower cells, VASP's r²SCAN+rVV10 gave the saddles' heights over their two ends within 0.008 eV of this program's on average (1.0% of their mean size), and 0.04 eV at worst."], "outcome": "The top is a saddle that was converged on DFT's forces, with a negative curvature along its mode. DFT relaxations from its two sides gave the structures before and after it. Those could stop at 0.05 eV/Å, so either may be a shelf and no true minimum.", "top_above_the_reactants_eV": {"covered": {"rev-vdW-DF2": 1.91, "r²SCAN+rVV10": 1.95, "optB88-vdW": 1.88, "RPBE": 1.91, "range": "0.07 eV, 4% of their mean size (0.07 eV without RPBE)"}, "clean": {"rev-vdW-DF2": 0.63, "r²SCAN+rVV10": 0.61, "optB88-vdW": 0.67, "RPBE": 0.66}}, "top_above_the_free_molecule_eV": {"covered": {"rev-vdW-DF2": -1.46, "r²SCAN+rVV10": -1.81, "optB88-vdW": -1.41, "RPBE": -0.73, "range": "1.08 eV, 80% of their mean size (0.40 eV without RPBE)", "signs": "agree"}, "clean": {"rev-vdW-DF2": -2.43, "r²SCAN+rVV10": -2.77, "optB88-vdW": -2.22, "RPBE": -1.65}}, "top_above_the_products_eV": {"covered": {"rev-vdW-DF2": 3.17, "r²SCAN+rVV10": 3.3, "optB88-vdW": 3.73, "RPBE": 2.92, "range": "0.81 eV, 25% of their mean size (0.56 eV without RPBE)"}, "clean": {"rev-vdW-DF2": 1.26, "r²SCAN+rVV10": 1.31, "optB88-vdW": 1.23, "RPBE": 1.23}}, "reaction_energy_eV": {"covered": {"rev-vdW-DF2": -1.26, "r²SCAN+rVV10": -1.35, "optB88-vdW": -1.86, "RPBE": -1.0, "range": "0.86 eV, 63% of their mean size (0.60 eV without RPBE)", "signs": "agree"}, "clean": {"rev-vdW-DF2": -0.63, "r²SCAN+rVV10": -0.71, "optB88-vdW": -0.56, "RPBE": -0.58}}, "rise_of_the_top_from_the_clean_face_eV": {"rev-vdW-DF2": 0.97, "r²SCAN+rVV10": 0.96, "optB88-vdW": 0.81, "RPBE": 0.92, "range": "0.16 eV, 17% of their mean size (0.16 eV without RPBE)", "signs": "agree"}, "rates": {"about": "By transition-state theory, at kT/h over the highest in free energy of the top and the two sides, with no tunnelling, diffusion or count of equivalent paths. Where two fragments meet, a constant is per site, and is to be multiplied by both coverages. The adsorbate's atoms vibrate harmonically on a rigid slab, with imaginary modes and those under 50 cm⁻¹ raised to that, which understates the entropy of what is loosely bound. They leave out the layer's own vibrations and the entropy of its arrangements.", "°C": [200, 300, 400], "forward": {"rev-vdW-DF2_zero_point_change_to_the_top_eV": -0.09, "rev-vdW-DF2_prefactor_over_the_top_at_300_°C_per_s": "1.6e+13", "log10_rate_constant_per_s": {"rev-vdW-DF2": [-6.2, -2.8, -0.3], "r²SCAN+rVV10": [-6.6, -3.1, -0.6], "optB88-vdW": [-5.9, -2.5, -0.1], "RPBE": [-6.3, -2.8, -0.3], "range": [0.7, 0.6, 0.5], "range_without_RPBE": [0.7, 0.6, 0.5]}}, "backward": {"rev-vdW-DF2_zero_point_change_to_the_top_eV": -0.07, "rev-vdW-DF2_prefactor_over_the_top_at_300_°C_per_s": "1.9e+13", "log10_rate_constant_per_s": {"rev-vdW-DF2": [-19.9, -14.0, -9.9], "r²SCAN+rVV10": [-21.2, -15.1, -10.8], "optB88-vdW": [-25.8, -18.9, -14.1], "RPBE": [-17.2, -11.8, -8.0], "range": [8.6, 7.1, 6.1], "range_without_RPBE": [5.9, 4.9, 4.2]}}, "from_the_gas": {"about": "Of an ideal gas that is trapped at every collision, and then either leaves or takes this step, on 15 sites a nm².", "collisions_per_site_and_s_at_10_Pa": [16000.0, 14000.0, 13000.0], "log10_chance_per_collision": {"rev-vdW-DF2": [0.0, 0.0, 0.0], "r²SCAN+rVV10": [0.0, 0.0, 0.0], "optB88-vdW": [0.0, 0.0, 0.0], "RPBE": [0.0, 0.0, 0.0], "range": [0.0, 0.0, 0.0], "range_without_RPBE": [0.0, 0.0, 0.0]}}}, "in_rev-vdW-DF2": {"apart": {"C2H2*": "C to 2 Si (×2)", "CH*": "C to 3 Si"}, "along_the_path": {"before": {"eV_against_the_top_on_the_structures_mesh": -1.95, "parting_C1–C3_Å": 1.52, "bonded": "C to 2 Si (×2)"}, "top": {"eV_against_the_top_on_the_structures_mesh": 0.0, "parting_C1–C3_Å": 2.49, "bonded": "C to 2 Si (×2)"}, "after": {"eV_against_the_top_on_the_structures_mesh": -1.05, "parting_C1–C3_Å": 3.99, "bonded": "C to 3 Si (×2)"}}, "at_the_top": {"bonds_to_the_slab_Å": {"C1–Si(l)": [1.84, 1.88], "C3–Si(l)": [1.85, 1.85]}, "own_bonds_Å": {"C1–H2": 1.09, "C3–H4": 1.1}, "bader_charge_e": -2.87, "bader_charges_e": {"C1": -1.51, "H2": 0.09, "C3": -1.51, "H4": 0.06}, "work_function_eV": {"the_layer_alone": 4.68, "with_it": 4.51}, "wavenumbers_cm-1": "422i 213 541 574 606 638 665 691 871 894 3054 3083", "structure_Å": "C1 0.00 0.00 2.87; H2 0.00 0.11 3.96; C3 2.24 -1.07 2.93; H4 2.34 -1.14 4.02; Si(l) 0.76 0.96 1.50; Si(l) -0.57 -1.40 1.75; Si(l) 3.17 0.15 1.89; Si(l) 2.02 -2.53 1.82"}}, "notes": ["On the clean face, the C–C distance is already 2.19 Å in the minimum before the saddle, which is past what counts as a bond."], "doubts": ["Some of these results are doubtful; see the notes after them."], "notes_on_the_results": {"doubts": ["C2H2* moves distant atoms of the slab or the layer by up to 0.43 Å, so its energy may include a change of the face itself.", "CH* moves distant atoms of the slab or the layer by up to 0.83 Å, so its energy may include a change of the face itself.", "The top moves distant atoms of the slab or the layer by up to 0.47 Å, so its energy may include a change of the face itself.", "The layer itself may not last. In rev-vdW-DF2 a structure of it in which a copy rose out of contact with the slab lay 0.70 eV lower, and was set aside."]}, "run_times": ["a search for a fragment's layers with the learned potential PET-MAD (114 atoms): 1,962 s on 16 vCPUs (AMD EPYC).", "anneals by molecular dynamics, and relaxations with a learned potential, and not DFT (113 atoms): 117 s on one shared H100.", "relaxations with a learned potential, and not DFT (113 atoms): 1 s on one shared H100.", "rev-vdW-DF2 relaxation of a slab in our DFT code, 5 runs (113 atoms): 109 to 266 s each on 16 vCPUs (AMD EPYC).", "rev-vdW-DF2 single point on a slab in our DFT code, with a search for lower electronic states, 3 runs (113 to 117 atoms): 45 to 651 s each on 16 vCPUs (AMD EPYC).", "a search for a fragment's poses with the learned potential PET-MAD (117 atoms): 307 s on 16 vCPUs (AMD EPYC).", "a search for a step's saddles with the learned potential PET-MAD (117 atoms): 2,070 s on 16 vCPUs (Intel Xeon).", "rev-vdW-DF2 search for a saddle and its ends in our DFT code, with the learned potential PET-MAD choosing the steps (117 atoms): 5,126 s on 16 vCPUs (Intel Xeon).", "r²SCAN+rVV10 single point on a slab in our DFT code, with a search for lower electronic states, 2 runs (113 to 117 atoms): 451 to 750 s each on 16 vCPUs (AMD EPYC, Intel Xeon).", "optB88-vdW single point on a slab in our DFT code, with a search for lower electronic states, 2 runs (113 to 117 atoms): 93 to 134 s each on 16 vCPUs (AMD EPYC, Intel Xeon).", "RPBE single point on a slab in our DFT code, with a search for lower electronic states, 2 runs (113 to 117 atoms): 73 to 194 s each on 16 vCPUs (AMD EPYC, Intel Xeon).", "rev-vdW-DF2 force constants of an adsorbate by finite differences in our DFT code (117 atoms): 597 s on 16 vCPUs (AMD EPYC)."]}